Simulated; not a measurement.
{"formula": "TaCrGaC", "space_group": "P-3m1", "property": "plasma frequency and Fermi velocity", "method": {"name": "r²SCAN", "program": "The DFT code and BoltzTraP2 26.3.1", "known_error": "In our tests on 28 metals, its plasma frequencies missed the measured ones by 13% in the median and were mostly too high, most of all in the magnets Fe and FeSn, at 1.7 and 2.6 times the measured."}, "notes": ["BoltzTraP2 interpolated the bands from 181 irreducible k-points. The sums over the Fermi surface are at 300 K, without spin–orbit coupling. The plasma frequency is Drude's, unscreened. All electrons are taken to have one mean free path λ, which isn't calculated. Correlations that make electrons heavier are left out.", "These are the figures of the magnetic order that is given, and can change much with that order.", "The remaining notes are on the crystal's structure and ground state.", "r²SCAN puts the magnetic metals Cr, Fe and Co too low in energy beside many of their compounds, so one that has been made can seem unstable, most of all where that element is among its competing phases.", "r²SCAN can give a metal moments that are too large, or that the real one lacks, and can choose the wrong order."], "structure": {"cell": {"a": 3.061, "c": 13.09}, "sites": [["Ta", "2d", "1/3", "2/3", 0.0956], ["Cr", "2d", "1/3", "2/3", 0.424], ["Ga", "2d", "1/3", "2/3", 0.7354], ["C", "1a", 0, 0, 0], ["C", "1b", 0, 0, 0.5]], "relaxed_in": "r²SCAN", "starting_structure": "a calculated one from the Open Quantum Materials Database"}, "values": {"plasma_frequency_eV": 2.92, "rms_fermi_velocity_1e5_m_per_s": 3.64, "resistivity_times_mean_free_path_1e-16_ohm_m2": 23.7, "lowest_plasma_frequency_eV": 1.04, "highest_plasma_frequency_eV": 3.49, "resistivity_times_mean_free_path_along_best_axis_1e-16_ohm_m2": 16.7, "resistivity_times_mean_free_path_along_worst_axis_1e-16_ohm_m2": 140}, "ground_state": {"method": "r²SCAN", "program": "dft", "energy_above_hull_meV_per_atom": 81, "magnetic_order": "antiferromagnetic"}, "notes_on_the_results": {"notes": ["The plasma frequency is 3.49 eV in the ab plane and 1.04 along c, with a root mean square of 2.92. On their own k-mesh, these sums have 0.33 states per eV and atom at the Fermi level.", "The resistivity times λ is 16.7 × 10⁻¹⁶ Ω m² in the ab plane and 140 along c, with a harmonic mean of 23.7."]}, "run_times": {"this_property": ["r²SCAN single point with band energies, 3 runs (8 atoms, 972 k-points, spin-polarised): from 19 s (bands at 181 k-points) to 33 s (bands at 320 k-points) on 16 vCPUs, summing to 73 s.", "BoltzTraP2, band interpolation and Boltzmann transport, 2 runs (8 atoms, 10 bands): 7 s (100 irreducible k-points) and 7 s (181 irreducible k-points) on 4 vCPUs (AMD EPYC).", "Together these used 20 vCPU-minutes."]}}